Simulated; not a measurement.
{"formula": "Ti2N", "space_group": "R-3m", "property": "magnetic ground state among collinear orders", "method": {"name": "r²SCAN", "program": "dft", "known_error": "On metals with no moment on V to Ni or in an f shell in our tests, it told rightly whether a magnet has a net moment or is an antiferromagnet in 4 of 7, gave moments to 7 of 18 that have no magnetic order, and made weak magnets' moments several times too large. Its competing phases and elements may have used any of our builds. Put on one zero, their energies agreed within 0.13 meV per atom in nine of ten, but about one magnetic run in fifty ended in another state."}, "notes": ["The moments are spins alone, and a site's is that within a sphere whose radius is about 0.4 of its atom's shortest bond."], "caution": "Some of these results are doubtful; see the notes after them.", "values": {"magnetic_order": "antiferromagnetic", "kind_of_order_is_decided_in_this_method": true, "net_moment_μB_per_formula_unit": 0.0, "site_moments_μB": {"Ti": [0.24, -0.24]}, "list_of_orders": [{"order": "the ground state's order (spins opposed in all of the Ti–Ti pairs at 2.85 Å and all at 4.14 Å)", "energy_meV_per_magnetic_atom": -10.7}, {"order": "no moments", "energy_meV_per_magnetic_atom": 0}]}, "structure": {"cell": {"a": 3.004, "c": 14.359}, "sites": [["Ti", "6c", 0, 0, 0.2543], ["N", "3a", 0, 0, 0]], "relaxed_in": "r²SCAN", "starting_structure": "a calculated one from the Alexandria database"}, "ground_state": {"method": "r²SCAN", "program": "dft", "energy_above_hull_meV_per_atom": 77}, "notes_on_the_results": {"notes": ["By their coarse meshes of k-points, the list's energies can be several meV off.", "The crystal lies 77 meV per atom above another structure of this formula, a measured one (COD 1100031) in space group P4_2/mnm.", "Spins are opposed in all of the Ti–Ti pairs at 2.86 Å and in none at 3.00 Å. The spins form (001) layers 2.3 to 2.5 Å apart, two up and two down. The pairs that N bridges at over 140° are Ti–N–Ti at 4.15 Å (180°), all opposed. DFT often gives a metal weak moments that the real one lacks, so this one's may not be real.", "This is the lowest state found from nine collinear starts. The list's distances and energies, per Ti, are from rougher runs with fewer k-points, on the structure relaxed from parallel spins. With the two compared states relaxed and with the full k-points, this state lies 11.3 meV per Ti below the state without moments."]}}